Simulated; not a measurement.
{"formula": "VRh6Pt5", "space_group": "Cmmm", "property": "electric field gradients and quadrupole couplings", "method": {"name": "r²SCAN", "program": "dft", "known_error": "These runs use's own PAW data, which differ from the ground state's."}, "notes": ["The gradients are for atoms at rest. Vzz is the tensor's principal value of largest size. A coupling is the size of eQVzz/h, for the isotope's tabulated quadrupole moment Q (Stone, IAEA, INDC(NDS)-0833, 2021). A site's number counts its element's sites in the structure's order.", "Spin–orbit coupling is left out, which can move the gradients at and beside Pt. In our tests it moved some heavy elements' by next to nothing, and Bi's in Bi₂Se₃ by over half."], "caution": "Some of these results are doubtful; see the notes after them.", "structure": {"cell": {"a": 3.849, "b": 11.552, "c": 7.694}, "sites": [["V", "2a", 0, 0, 0], ["Rh", "4l", 0, 0.5, 0.2402], ["Rh", "8n", 0, 0.1645, 0.2421], ["Pt", "2d", 0, 0, 0.5], ["Pt", "4i", 0, 0.3401, 0], ["Pt", "4j", 0, 0.3352, 0.5]], "relaxed_in": "r²SCAN", "starting_structure": "a calculated one from the Alexandria database"}, "values": {"sites": {"V": {"Vzz_1e21_V_per_m2": -0.53, "asymmetry": 0.65, "isotope": "51V", "quadrupole_coupling_size_MHz": 0.661, "highest_NQR_line_MHz": 0.135}, "Rh1": {"Vzz_1e21_V_per_m2": -1.26, "asymmetry": 0.05}, "Rh2": {"Vzz_1e21_V_per_m2": -0.76, "asymmetry": 0.45}, "Pt1": {"Vzz_1e21_V_per_m2": -1.86, "asymmetry": 0.71, "Vzz_axis": "along a"}, "Pt2": {"Vzz_1e21_V_per_m2": -3.61, "asymmetry": 0.18, "Vzz_axis": "along c"}, "Pt3": {"Vzz_1e21_V_per_m2": 2.76, "asymmetry": 0.04, "Vzz_axis": "along c"}}}, "ground_state": {"method": "r²SCAN", "program": "dft", "energy_above_hull_meV_per_atom": 21, "magnetic_order": "none"}, "notes_on_the_results": {"notes": ["At Pt1, a coarser mesh of k-points changes the gradient by 21%.", "At Pt3, a coarser mesh of k-points changes the gradient by 7%.", "By Löwdin's projections in the DFT code, Pt1's d orbitals hold 8.90 electrons, and dxy + dx²−y² − (dxz + dyz)/2 − dz² is −0.01, with z along the axis of Vzz; Pt2's d orbitals hold 8.81 electrons, and dxy + dx²−y² − (dxz + dyz)/2 − dz² is +0.04, with z along the axis of Vzz; Pt3's d orbitals hold 8.89 electrons, and dxy + dx²−y² − (dxz + dyz)/2 − dz² is −0.02, with z along the axis of Vzz. These counts move charge from anions to cations, so they compare only between sites with like neighbours, and to about 0.03 electron. A positive imbalance makes Vzz more positive, but uneven p orbitals, which aren't counted, often outweigh it.", "The gradient at Pt1, Pt2 and Pt3 is what is left of large parts that cancel.", "At V, Rh1 and Rh2, a coarser mesh of k-points may change the gradient by up to a quarter, or by 0.04 × 10²¹ V/m² where it is small.", "We haven't compared a gradient at Pt1, Pt2 and Pt3 with measurement, so the known error doesn't cover it."]}, "run_times": {"this_property": ["r²SCAN single point with electric field gradients (12 atoms, 1,080 k-points): 87 s on 4 vCPUs (Intel Xeon).", "r²SCAN single point with electric field gradients on a coarser k-mesh as a check (12 atoms, 540 k-points): 51 s on 4 vCPUs (Intel Xeon).", "r²SCAN single point (12 atoms, 540 k-points): 16 s on 16 vCPUs (AMD EPYC).", "Together these used 13 vCPU-minutes."]}}